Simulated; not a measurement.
{"formula": "MgB4", "space_group": "Pnma", "property": "vacancy", "of": {"defect": "Mg vacancy", "charge": 0}, "method": {"name": "r²SCAN supercell, relaxed in a fixed cell", "program": "dft", "known_error": "In 25 pure metals the vacancy's energy was 0.3 eV from the measured one on average and up to 1.1 eV off, and five vacancies other than O's in compounds with a gap were 0.2 to 1.1 eV too low; no alloy or metallic compound was checked, and of magnetic compounds only two oxides, whose O vacancies were 0.3 and 0.9 eV too high."}, "notes": ["Only the neutral defect was calculated, though in a crystal with a gap a charged one may cost less."], "caution": "The crystal's structure or ground state is in some doubt; see the notes after the results.", "values": {"formation_energy_with_its_atom_put_in_its_element_eV": null, "element_as": null, "change_of_net_moment_muB": null}, "structure": {"cell": {"a": 5.483, "b": 4.38, "c": 7.398}, "sites": [["Mg", "4c", 0.043, 0.25, 0.1386], ["B", "4c", 0.0521, 0.25, 0.6478], ["B", "4c", 0.2214, 0.25, 0.8477], ["B", "8d", 0.1328, 0.0581, 0.4372]], "relaxed_in": "r²SCAN", "starting_structure": "a measured one from the Crystallography Open Database"}, "ground_state": {"method": "r²SCAN", "program": "dft", "energy_above_hull_meV_per_atom": 0, "magnetic_order": "none"}, "notes_on_the_results": {"notes": ["Its energy isn't settled. The electrons or holes that it frees crowd the bands of so small a supercell, which can make its energy far too high. In a supercell of 120 atoms that repeats every 10.2 Å, the calculation gave 0.58 eV for the vacancy, against hcp Mg (space group P6_3/mmc). That is after 1.20 eV was taken off, by an estimate, for electrons or holes that crowd the bands. A lone vacancy's energy in this crystal may be very different, so nothing here counts as a value. A learned potential (PET-OMat) gave DFT its first guess.", "The remaining notes are on the crystal's structure and ground state.", "In r²SCAN, a gap as narrow as this crystal's is often half the real one, or less."]}, "run_times": {"this_property": ["The learned potential PET-OMat, relaxations of a supercell with a vacancy (119 atoms, 1 defect position): 58 s on 16 vCPUs (AMD EPYC).", "r²SCAN relaxation in a fixed cell, 3 runs (15 k-points): from 5.8 min (120 atoms, 5 steps) to 7.7 min (119 atoms, 5 steps) on 16 vCPUs, summing to 20 min.", "r²SCAN single point, 7 runs: from 8 s (20 atoms, 288 k-points) to 5.2 min (119 atoms, 15 k-points, spin-polarised) on 16 vCPUs, summing to 21 min.", "r²SCAN single point (20 atoms, 90 k-points): 5 s on 4 vCPUs (AMD EPYC).", "Together these used 11 vCPU-hours.", "Its runs, timed or not, include those on the perfect crystal, but not any shared ones behind its element's energy."]}}